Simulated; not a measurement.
{"title": "Later ligand exchange, on GaN(10-10), with one NH₂ on each top Ga and one H on each top N: first GaMe₃ binds at N–H and loses Me as CH₄; and in this step the grafted group loses Me as CH₄ to another N–H", "sort": "later ligand exchange", "process": "Steps of this sort occur in a precursor's half-cycle of atomic layer deposition. These molecules and this surface are one of many combinations that were calculated for comparison, and need not be a working process.", "equation": "N–H* + N–GaMe₂* → (N)₂GaMe* + CH₄", "notation": "A star marks what is bound to the surface. The atoms before a grafted atom count the surface's hydrogens that its ligands have taken, and it may be bonded to more. Me is methyl.", "surface": "GaN(10-10), with one NH₂ on each top Ga and one H on each top N, carrying the product of N–H* + GaMe₃ → N–GaMe₂* + CH₄. Its Ga atom is bonded to one N and one NH₂ of the face's own", "molecules": ["GaMe₃, trimethylgallium (TMGa)", "CH₄, methane"], "series": [{"series": "on several surfaces: first GaMe₃ binds at X–H and loses Me as CH₄; and in this step the grafted group loses Me as CH₄ to another X–H", "what_changes": "the surface", "here": "GaN(10-10), with one NH₂ on each top Ga and one H on each top N"}, {"series": "on GaN(10-10), with one NH₂ on each top Ga and one H on each top N: first GaL₃ binds at N–H and loses L as HL; and in this step the grafted group loses L as HL to another N–H", "what_changes": "the ligand L", "here": "Me"}, {"series": "on GaN(10-10), with one NH₂ on each top Ga and one H on each top N: GaMe₃ loses one Me after another, the first as it arrives from the gas", "what_changes": "the number of ligands already lost", "here": 1}], "method": {"slab": "The slab was cut from the bulk crystal, with 4 bilayers and the same ending on its back. That and the lowest 2 bilayers are held. The best arrangements from annealing with the learned potential PET-MAD-S were at most 0.01 eV lower in DFT. The cell has r²SCAN+rVV10's own lattice constants. For this record DFT relaxed all but the 72 held atoms of the slab's 152 (Ga₄₉C₂H₄₁N₆₀), in a periodic cell of 10.85 by 10.35 Å at 118° (0.99 nm²) that is 30 Å high.", "dft": "Plane-wave PAW DFT in our DFT code, with a cutoff of 510 eV (around which the plane waves fade out), the Γ point alone, Gaussian smearing of 0.01 eV and a dipole correction. Each gas is one molecule in a box, at the same cutoff. Structures were converged on r²SCAN+rVV10's own forces, to 0.03 eV/Å unless a doubt says otherwise, by our optimiser, in which a learned potential only chooses the next point. Each energy is then a single point with a search for lower electronic states, magnetic ones included. The values in HSE06-D3(BJ), rev-vdW-DF2, RPBE and ωB97M-V are such single points on r²SCAN+rVV10's structures, and not those methods' own minima or saddles. RPBE has no dispersion term, so can put a state that dispersion binds, as it does a large adsorbed molecule, far too high.", "search": "Paths were searched with the potential PET-MAD (PET-MAD-S 1.6, learned from r²SCAN without spin), with D3(BJ) added. From 22 choices of reacting atoms it relaxed 219 poses with the bonds half made, tried to climb from 32 of them to saddles, and drove the bonds from 20 other starts, and found 43 paths, repeats included. The choices were of these sorts: at an NH₂ bonded to two Ga, with that group's own hydrogen; at an NH₂ bonded to one Ga, with that group's own hydrogen; at an NH bonded to three Ga, with that group's own hydrogen; at an NH₂ bonded to two Ga, with the proton of a neighbour, an NH₂ bonded to one Ga; at an NH₂ bonded to one Ga, with the proton of a neighbour, an NH₂ bonded to one Ga; at an NH bonded to three Ga, with the proton of a neighbour, an NH₂ bonded to one Ga; at an NH₂ bonded to two Ga, with the proton of a neighbour, an NH bonded to three Ga; at an NH₂ bonded to one Ga, with the proton of a neighbour, an NH bonded to three Ga. A second learned potential made 179 further searches for saddles. 7 of the lowest paths were then tried in DFT. The record gives one that runs downhill from the gas if there is one, and otherwise the lowest, preferring those without side reactions. Each saddle has a negative curvature in DFT, and was followed down on both sides. A lower path, or another reaction altogether, may exist.", "zero_point_terms": "They are harmonic, from the vibrations of 17 atoms at and around the reacting bonds, with all the others held. Each is for r²SCAN+rVV10's own states, and needn't suit a method whose value is between others."}, "known_errors": ["This sort of step missed our check against measurements. Against 4 measured apparent activation energies, of silanes with silica's OH and of water with Al–CH₃, with zero-point terms added, r²SCAN+rVV10 was off by 0.27 eV on average (31% of their mean size), and too low in 2. On the same structures the error was 0.26 eV (30%) in HSE06-D3(BJ), 0.28 eV (33%) in rev-vdW-DF2, 0.48 eV (56%) in RPBE. Of 5 differences over 0.3 eV between those cases, r²SCAN+rVV10 had the right sign in 3, and was off by 0.45 eV (55%) on average. One reference was measured in supercritical CO₂, and one is our slope through two measured rates. No barrier of a metal precursor, or on a nitride, was checked. As a rough test of energies, one molecule's ligand exchanges in r²SCAN+rVV10 released this share of a whole cycle's measured heat, which includes the film's condensation: 72% for Al₂O₃.", "In 97 random steps of this kind, searched with one potential, a second search with twice the tries found a path more than 0.1 eV lower, or one with no barrier, in 16, where barriers averaged 0.9 eV. Three slower ones hadn't ended, and neither search can find a mechanism that wasn't among its routes.", "On our structures, mostly of non-metals, VASP's single points repeated 133 of r²SCAN+rVV10's barriers to 0.008 eV on average (1% of their mean size), and 159 reaction energies to 0.012 eV (1%). A finer k-mesh moved such values by under 0.01 eV on average (under 1%), and by 0.17 eV at most.", "Energies are electronic ones, extrapolated to no smearing, with no zero-point, thermal or entropy terms and no spin–orbit coupling. They hold for this slab and coverage, and the slab's size wasn't varied for this case."], "doubts": ["Some of these results are doubtful; see the notes after them."], "reacting_bonds": {"site_and_mechanism": "at an NH₂ bonded to two Ga, with the proton of a neighbour, an NH₂ bonded to one Ga", "bonds_to_form": ["H113–C145"], "bonds_to_break": ["N112–H113", "Ga144–C145"]}, "outcome": "One saddle was found on the path.", "values": [{"quantity": "barrier", "definition": "The energy of the saddle less that of the surface before the step.", "eV": null}, {"quantity": "reverse barrier", "definition": "The energy of the saddle less that of the path's end.", "eV": {"r²SCAN+rVV10": 1.17, "HSE06-D3(BJ)": 1.25, "rev-vdW-DF2": 1.25, "RPBE": 1.63, "ωB97M-V": 1.35}, "agreement": "The slab's 4 methods with dispersion span 0.18 eV, or 15% of r²SCAN+rVV10's value.", "zero_point_term_to_add_eV": {"r²SCAN+rVV10": -0.09}}, {"quantity": "reaction energy", "definition": "The energy of the products apart less that of the surface before the step. It's negative where the step releases energy. The surface after was relaxed from this path's end, and may not be in its lowest form.", "eV": {"r²SCAN+rVV10": 0.73, "HSE06-D3(BJ)": 0.77, "rev-vdW-DF2": 0.57, "RPBE": 0.0, "ωB97M-V": 0.76}, "agreement": "The slab's 4 methods with dispersion agree on the sign, and span 0.20 eV, or 27% of r²SCAN+rVV10's value.", "zero_point_term_to_add_eV": {"r²SCAN+rVV10": -0.09}}, {"quantity": "reaction energy to the lowest product found", "definition": "The same equation's energy, to the lowest product of a separate search over sites and conformers, which a learned potential proposed and DFT relaxed. No path to that product was calculated. This case's series take this value. Its route or site, before it relaxed: at an NH₂ bonded to one Ga, with that group's own hydrogen. In it N112 is bonded to H113, Ga90 and Ga144; Ga144 is bonded to C145, N112, N106 and N93.", "eV": {"r²SCAN+rVV10": 0.59, "HSE06-D3(BJ)": 0.64, "rev-vdW-DF2": 0.43, "RPBE": -0.13, "ωB97M-V": 0.65}, "agreement": "The slab's 4 methods with dispersion agree on the sign, and span 0.22 eV, or 37% of r²SCAN+rVV10's value. RPBE, without dispersion, has the opposite sign to r²SCAN+rVV10."}, {"quantity": "reaction energy before anything leaves", "definition": "The energy of the path's end less that of the surface before the step.", "eV": {"r²SCAN+rVV10": 0.58, "HSE06-D3(BJ)": 0.59, "rev-vdW-DF2": 0.44, "RPBE": 0.11, "ωB97M-V": 0.6}, "agreement": "The slab's 4 methods with dispersion agree on the sign, and span 0.16 eV, or 28% of r²SCAN+rVV10's value. RPBE, without dispersion, has the same sign as r²SCAN+rVV10.", "zero_point_term_to_add_eV": {"r²SCAN+rVV10": -0.04}}, {"quantity": "desorption energy of what leaves", "definition": "The energy of the products apart less that of the path's end. It includes the surface's relaxation afterwards, and no barrier to it was searched for.", "eV": {"r²SCAN+rVV10": 0.15, "HSE06-D3(BJ)": 0.18, "rev-vdW-DF2": 0.13, "RPBE": -0.11, "ωB97M-V": 0.16}, "agreement": "The slab's 4 methods with dispersion agree on the sign, and span 0.05 eV, or 33% of r²SCAN+rVV10's value. RPBE, without dispersion, has the opposite sign to r²SCAN+rVV10.", "zero_point_term_to_add_eV": {"r²SCAN+rVV10": -0.04}}], "rate_constants": {"about": "log₁₀ of rates in s⁻¹ over one saddle at one site, by harmonic transition-state theory. Each takes its method's energies, and r²SCAN+rVV10's quantum vibrations of the atoms that the zero-point terms cover, with those under 50 cm⁻¹ raised to that. The spread is that of the methods with dispersion. It isn't the whole error, since tunnelling, other paths, anharmonic motion and the other atoms' entropy are left out. None is given where a barrier is too low for the theory, or from a molecule that the method binds by under 3kT. They haven't been checked against measurements, and aren't rates of growth or etching.", "tables": [{"of": "Backwards from the path's end over the saddle. The molecule can desorb instead, so this doesn't rank gases by how readily they react.", "rates": [{"celsius": 100, "log10_per_second": {"r²SCAN+rVV10": -3.9, "HSE06-D3(BJ)": -4.9, "rev-vdW-DF2": null, "RPBE": null, "ωB97M-V": -6.4}}, {"celsius": 200, "log10_per_second": {"r²SCAN+rVV10": null, "HSE06-D3(BJ)": -1.7, "rev-vdW-DF2": null, "RPBE": null, "ωB97M-V": null}}]}]}, "states": {"about": "All of these are r²SCAN+rVV10's, unless a key names another method. An atom's number is its place in the cell, and a bonded neighbour is any atom within about 1.3 times the sum of the covalent radii, which at a saddle can be a mere contact. Energies count from the surface before the step, with any arriving gas far away. An imaginary wavenumber is from DFT's curvature along a direction that the optimiser's model gave, so its size is a lower limit. A slab's gap and edges are those of the whole thin slab at its k-points, surface states and underside included, so they aren't the material's own. Where a molecule has no bound empty level, its LUMO is a state of its box. The dipole is the whole cell's, and is positive where its positive end is on top.", "in_order": [{"state": "the surface before the step", "is": "a minimum", "energy_eV": 0.0, "lengths_Å": {"H113–C145": 2.89, "N112–H113": 1.01, "Ga144–C145": 1.99}, "bonded_neighbours_Å": {"N112": "H113 1.01, H114 1.02, Ga90 1.89", "H113": "N112 1.01", "Ga144": "C145 1.99, C149 2.00, N93 2.00, N106 2.03", "C145": "H147 1.09, H148 1.09, H146 1.09, Ga144 1.99"}, "bader_charges_e": {"N112": -1.28, "H113": 0.35, "Ga144": 1.47, "C145": -0.39}, "gap_eV": {"r²SCAN+rVV10": 2.59, "HSE06-D3(BJ)": 3.58}, "band_edges_from_the_vacuum_eV": {"r²SCAN+rVV10": {"highest_filled": -5.16, "lowest_empty": -2.57}, "HSE06-D3(BJ)": {"highest_filled": -5.8, "lowest_empty": -2.22}}, "dipole_e_Å": 0.27}, {"state": "the path's start", "is": "a minimum", "energy_eV": 0.0, "lengths_Å": {"H113–C145": 2.91, "N112–H113": 1.01, "Ga144–C145": 1.99}}, {"state": "the saddle", "is": "a saddle", "energy_eV": 1.76, "lengths_Å": {"H113–C145": 1.41, "N112–H113": 1.35, "Ga144–C145": 2.35}, "angles_deg": {"N112–H113–C145": 163, "Ga144–C145–H113": 79}, "imaginary_wavenumber_per_cm": 1291, "bonded_neighbours_Å": {"N112": "H114 1.02, H108 1.02, H113 1.35, Ga90 1.94", "H113": "N112 1.35", "Ga144": "N106 1.86, N93 1.98, C149 1.97, C145 2.35", "C145": "H146 1.09, H148 1.10, H147 1.10, Ga144 2.35"}, "bader_charges_e": {"N112": -1.27, "H113": 0.4, "Ga144": 1.53, "C145": -0.44}, "gap_eV": {"r²SCAN+rVV10": 2.58, "HSE06-D3(BJ)": 3.57}, "dipole_e_Å": 0.28, "other_bonds_since_the_reactants": "H108–N112 formed, and N106–H108 parted"}, {"state": "the path's end", "is": "a minimum", "energy_eV": 0.58, "lengths_Å": {"H113–C145": 1.09, "N112–H113": 2.6, "Ga144–C145": 4.05}, "bonded_neighbours_Å": {"N112": "H114 1.02, H108 1.02, Ga90 1.89", "H113": "C145 1.09", "Ga144": "N106 1.82, N93 1.92, C149 1.94", "C145": "H146 1.09, H147 1.09, H148 1.09, H113 1.09"}, "bader_charges_e": {"N112": -1.31, "H113": 0.02, "Ga144": 1.47, "C145": -0.01}, "gap_eV": {"r²SCAN+rVV10": 2.57, "HSE06-D3(BJ)": 3.56}, "dipole_e_Å": 0.33, "other_bonds_since_the_reactants": "H108–N112 formed, and N106–H108 parted"}, {"state": "the surface after the step", "is": "a minimum", "bonded_neighbours_Å": {"N112": "H114 1.02, H108 1.02, Ga90 1.89", "Ga144": "N106 1.82, N93 1.92, C149 1.94"}, "bader_charges_e": {"N112": -1.31, "Ga144": 1.47}, "gap_eV": {"r²SCAN+rVV10": 2.56, "HSE06-D3(BJ)": 3.55}, "band_edges_from_the_vacuum_eV": {"r²SCAN+rVV10": {"highest_filled": -5.06, "lowest_empty": -2.5}, "HSE06-D3(BJ)": {"highest_filled": -5.7, "lowest_empty": -2.14}}, "dipole_e_Å": 0.32, "other_bonds_since_the_reactants": "H108–N112 formed, and N106–H108 parted"}, {"state": "the leaving gas", "is": "a molecule of CH₄", "lengths_Å": {"H113–C145": 1.09}, "bonded_neighbours_Å": {"H113": "C145 1.09", "C145": "H148 1.09, H113 1.09, H146 1.09, H147 1.09"}, "bader_charges_e": {"H113": 0.0, "C145": 0.02}, "homo_lumo_gap_eV": {"r²SCAN+rVV10": 9.74, "HSE06-D3(BJ)": 10.18}}]}, "structures": {"about": "Positions in Å of the reacting groups and the atoms that hold them, with the vacuum along +z. The slab is periodic in its plane, so two bonded atoms may be printed a cell apart. The minima and saddles are r²SCAN+rVV10's.", "the path's start": "Ga90 5.75 6.08 17.57; N93 4.50 1.71 17.62; N106 3.41 4.02 19.34; H108 4.14 4.69 19.64; N112 5.78 5.76 19.44; H113 6.59 5.27 19.81; H114 5.71 6.63 19.95; Ga144 4.29 2.21 19.54; C145 5.91 2.58 20.65; H146 5.59 3.28 21.42; H147 6.81 2.99 20.19; H148 6.21 1.66 21.16; C149 3.11 1.06 20.67", "the saddle": "Ga90 5.74 6.02 17.54; N93 4.51 1.73 17.64; N106 3.33 4.05 19.30; H108 4.89 5.51 19.74; N112 5.85 5.44 19.39; H113 5.96 4.15 19.77; H114 6.45 6.04 19.95; Ga144 4.20 2.41 19.48; C145 6.24 2.97 20.49; H146 5.87 3.15 21.51; H147 7.30 3.26 20.49; H148 6.28 1.89 20.35; C149 3.57 1.18 20.88", "the path's end": "Ga90 5.76 6.03 17.58; N93 4.48 1.69 17.61; N106 3.39 3.93 19.29; H108 5.29 5.01 19.70; N112 6.13 5.45 19.33; H113 6.92 3.57 20.95; H114 6.36 6.21 19.97; Ga144 3.95 2.20 19.38; C145 7.05 3.00 21.87; H146 6.43 3.44 22.65; H147 8.09 3.02 22.18; H148 6.74 1.96 21.72; C149 3.74 1.10 20.97"}, "notes_on_the_results": {"doubts": ["By the path's end, N106–H108 parted too. The equation doesn't show that, and the energies include it.", "Another proposed path, which might be lower, came to nothing in DFT. It reacted in another way first."]}, "run_times": ["search for the lowest product with the learned potential PET-MAD and D3(BJ), 2 runs (152 to 157 atoms): 835 to 921 s each on 16 vCPUs (AMD EPYC).", "first guesses at the step's saddles with the learned potential PET-MAD and D3(BJ), 2 runs (152 to 157 atoms): 319 to 510 s each on 16 vCPUs (AMD EPYC, Intel Xeon).", "relaxations with a learned potential, and not DFT, 2 runs (147 to 152 atoms): 16 to 62 s each on one shared H100.", "checks of the proposed structures with the learned potential PET-MAD and D3(BJ), 3 runs (152 to 157 atoms): 44 to 121 s each on 8 vCPUs (AMD EPYC, Intel Xeon).", "r²SCAN+rVV10 relaxation in our DFT code, with the learned potential PET-MAD choosing the steps, 11 runs (144 to 152 atoms): 35 to 80 s each on 16 vCPUs (AMD EPYC).", "r²SCAN+rVV10 single point in our DFT code, with a search for lower electronic states, 15 runs (144 to 152 atoms): 39 to 316 s each on 16 vCPUs (AMD EPYC, Intel Xeon).", "r²SCAN+rVV10 relaxation of a molecule in our DFT code, with the learned potential PET-MAD choosing the steps, 3 runs (5 to 13 atoms): 20 to 26 s each on 8 vCPUs (AMD EPYC, Intel Xeon).", "r²SCAN+rVV10 single point of a molecule in our DFT code, with a search for lower electronic states, 3 runs (5 to 13 atoms): 20 to 27 s each on 8 vCPUs (AMD EPYC, Intel Xeon).", "search for the step's paths with the learned potential PET-MAD and D3(BJ) (152 atoms): 4,811 s on 16 vCPUs (AMD EPYC).", "searches for saddles and their ends with a learned potential, and not DFT, 3 runs (152 atoms): 44 to 276 s each on one shared H100.", "turning groups about their bonds, with no energies: 4 s on 4 vCPUs (AMD EPYC).", "r²SCAN+rVV10 search for saddles and their ends in our DFT code, with the learned potential PET-MAD choosing the steps (152 atoms): 4,737 s on 16 vCPUs (AMD EPYC).", "rev-vdW-DF2 single point in our DFT code, with a search for lower electronic states, 2 runs (147 to 152 atoms): 49 to 51 s each on 16 vCPUs (AMD EPYC).", "RPBE single point in our DFT code, with a search for lower electronic states, 2 runs (147 to 152 atoms): 38 to 39 s each on 16 vCPUs (AMD EPYC).", "HSE06-D3(BJ) single point in our DFT code, with a search for lower electronic states (147 atoms): 21 s on one H200.", "ωB97M-V single point in our DFT code, with a search for lower electronic states, 2 runs (147 to 152 atoms): 32 to 40 s each on one H200.", "rev-vdW-DF2 single point of a molecule in our DFT code, with a search for lower electronic states (5 atoms): 14 s on 8 vCPUs (AMD EPYC).", "RPBE single point of a molecule in our DFT code, with a search for lower electronic states (5 atoms): 10 s on 8 vCPUs (AMD EPYC).", "HSE06-D3(BJ) single point of a molecule in our DFT code, with a search for lower electronic states (5 atoms): 13 s on 8 vCPUs (AMD EPYC).", "ωB97M-V single point of a molecule in our DFT code, with a search for lower electronic states (5 atoms): 32 s on 8 vCPUs (AMD EPYC).", "HSE06-D3(BJ) single point in our DFT code, with a search for lower electronic states (152 atoms): 15 s on one H100.", "rev-vdW-DF2 single points on 3 structures in our DFT code, with a search for lower electronic states (152 atoms): 159 s on 16 vCPUs (AMD EPYC).", "RPBE single points on 3 structures in our DFT code, with a search for lower electronic states (152 atoms): 98 s on 16 vCPUs (AMD EPYC).", "HSE06-D3(BJ) single points on 3 structures in our DFT code, with a search for lower electronic states (152 atoms): 46 s on one H200.", "ωB97M-V single points on 3 structures in our DFT code, with a search for lower electronic states (152 atoms): 90 s on one H200.", "r²SCAN+rVV10 force constants by finite differences in our DFT code, 4 runs (147 to 152 atoms): 635 to 879 s each on 16 vCPUs (AMD EPYC).", "r²SCAN+rVV10 force constants by finite differences in our DFT code (5 atoms): 49 s on 8 vCPUs (AMD EPYC)."]}